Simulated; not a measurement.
{"formula": "La3Ni3Ge2", "space_group": "Cmcm", "property": "optical response and colour of a metal", "method": {"name": "r²SCAN", "program": "dft", "known_error": "In our tests on 21 metals, its reflectance near 633 nm missed the measured one by 4 percentage points in the median, but by 19 to 28 in copper, TiN and AuAl₂, and in an earlier test by 38 in VN."}, "notes": ["The spectrum is that of independent particles, without local fields or spin–orbit coupling. The free electrons' damping isn't calculated, but taken as 0.1 eV. The transitions between bands are smeared by 0.1 eV, and their lifetimes, which would smooth peaks and dips, are left out.", "A reflectance is a flat surface's at normal incidence, and the colour is that of its mirror reflection in daylight. They and ε are means over polarisations. The film is free-standing and has that mean ε, and the sunlight is AM1.5G. The sphere is far smaller than the wavelength, and a value for a range is a mean over photon energy.", "r²SCAN misplaces the f levels of La, so the transitions from or to them are unreliable.", "The lowest plasmon is taken as the first energy at which ε₁ rises through zero with an ε₂ under 2, or under 5 if that zero is sharp. The strongest peak of energy loss can lie far higher. Over 8 eV ε₁ often grazes zero, so the plasmon can be many eV wide, and another zero could have counted. Its energy hasn't been tested against measurement."], "structure": {"cell": {"a": 4.235, "b": 10.332, "c": 16.224}, "sites": [["La", "4c", 0, 0.0391, 0.25], ["La", "8f", 0, 0.355, 0.078], ["Ni", "4c", 0, 0.7518, 0.25], ["Ni", "8f", 0, 0.0696, 0.0603], ["Ge", "8f", 0, 0.356, 0.6212]], "relaxed_in": "r²SCAN", "starting_structure": "a calculated one from the Alexandria database"}, "values": {"unscreened_plasma_energy_of_free_electrons_eV": 2.01, "least_unscreened_plasma_energy_over_polarisations_eV": 1.55, "polarisation_of_plasmon_and_onset": "along a", "lowest_plasmon_eV": 12.76, "interband_onset_eV": null, "reflectance_percent": {"450 nm": 47, "550 nm": 50, "633 nm": 52, "650 nm": 53}, "permittivity_at_633_nm": {"ε1": -0.81, "ε2": 17}, "interband_ε2": {"0.5 eV": 61, "0.75 eV": 54, "1 eV": 32, "1.25 eV": 28, "1.5 eV": 22, "2 eV": 17, "3 eV": 12, "5 eV": 7.7}, "plasmonic_quality_−ε1/ε2_at_633_nm": 0.05, "colour_CIELAB": {"L*": 76, "a*": 2, "b*": 4, "C*": 4}, "sunlight_absorbed_by_an_opaque_piece_percent": 45, "daylight_through_a_10_nm_film_percent": 29, "width_of_hyperbolic_range_eV": 0.0, "absorption_of_a_small_sphere_in_water_um2_per_um3": {"400 to 700 nm": 19, "700 to 1350 nm": 5.8}, "mean_interband_ε2_from_800_to_2500_nm": 38}, "ground_state": {"method": "r²SCAN", "program": "dft", "energy_above_hull_meV_per_atom": 89, "magnetic_order": "none"}, "notes_on_the_results": {"notes": ["The free electrons' plasma energy is 2.01 eV (2.5 along a, 1.5 along b and 1.9 along c). The plasmon is given for light polarised along a, where the crystal conducts best. That polarisation's ε₁ first rises through zero at 0.55 eV, but with an ε₂ of 65 that is too damped to count as a plasmon. The lowest zero that is sharp, or has little loss, is the plasmon at 12.76 eV.", "For light polarised along a, the ε₂ of the transitions between bands is already over 1 at 0.3 eV, the lowest energy that is looked at, so no onset is given. A clear window, in which it stays under 1 just above the plasmon, is looked for only where the plasmon lies under 5 eV.", "At 633 nm, by axis, ε is −3.2 + 16i along a, 1.1 + 22i along b and −0.36 + 14i along c. Depending on the polarisation, it reflects 54% along a, 54% along b and 48% along c, a contrast of 6 points.", "The absorption of a small sphere of it in water has no strong, clear peak between 0.5 and 5 eV, but rises to 61 μm² per μm³ by 5 eV. The sphere's plasmon needs ε₁ near −3.5 and a small ε₂.", "From 0.58 eV to 2.12 eV, ε₁ is negative for one polarisation and positive for another, and that is the widest of several such stretches. But to count as hyperbolic it has to be larger in size than ε₂ in both, and no such range is 0.05 eV wide. Within that stretch it comes nearest at 0.90 eV, where ε is −9.1 + 33i along a, 13 + 35i along b and −15 + 41i along c."]}, "run_times": {"this_property": ["r²SCAN single point with independent-particle optics (16 atoms, 240 k-points, 120-point k-mesh for the optics, 319 bands, k·p interpolation between the k-points): 94 s on 16 vCPUs (Intel Xeon)."]}}